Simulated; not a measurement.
{"material": "amorphous In₈₅Si₈Mg₇ oxide", "family": "amorphous oxide semiconductors", "design": {"base": "In", "second": "Mg", "second_percent": 7, "third": "Si", "third_percent": 8, "fourth": null, "fourth_percent": 0}, "nominal_atomic_percent": {"In": 33.93, "Mg": 2.79, "O": 60.08, "Si": 3.19}, "method": "One cell of this glass, which learned potentials quenched from the melt and DFT then relaxed. One cell's values scatter about the glass's. Springs kept the hot anions from pairing. So fast a quench leaves more disorder than a real glass has, and the composition may really crystallise or unmix. VASP then calculated the cells in r²SCAN+rVV10 at one k-point, without spin. A cell counts as relaxed if no force is over 0.15 eV/Å. A learned potential proposes how the ions follow a strain or a field, and directions in which it slides are pinned. That can leave one cell's modulus a fifth too high. The moduli are Voigt's averages, an upper bound. Neighbours are counted within 1.32 times the cation's usual distance to its three nearest anions, and their means are over the cations. The mean bond length averages each kind of bond's median. The formation energy is from the elements' crystals and molecules, whose runs had their own cutoff and k-meshes, with no correction. The electrons' responses are plain r²SCAN's. ε∞ is from our DFT code, by perturbation theory on a 3×3×3 mesh, with the cells as VASP had relaxed them. The ions' part of κ is VASP's, with Born charges from a finite field at one k-point. The spectrum is VASP's, of independent electrons on a 3×3×3 mesh, with the empty bands raised by HSE06's shift. Tauc's line is fitted where α is 30,000 to 200,000 per cm, and no gap is given where it ends well below the cells' lowest transitions. The index is at 633 nm, from our DFT code's ε∞, with that spectrum's dispersion.", "check_against_measurements": {"summary": "Against measurements on dense films and bulk glasses of oxides and oxynitrides, this method's mean error, and its root-mean-square error in a change, were: density 1% low and 5% (45 cases); Young's modulus 18% low and 21% (29 cases); index 1% high and 3% (34 cases); dielectric constant κ 3% low and 37% (76 cases); Tauc gap 13% low and 23% (31 cases, and 1 with no value). Over amorphous materials of all sorts, they were 1% high and 2% for 50 bond lengths, and 1% high and 13% for 53 coordination numbers. No formation energy or thermal conductivity was compared. Those cases had ε∞ from VASP's finite field at one k-point, so the index and κ with our DFT code's ε∞ haven't been compared with measurements.", "properties": {"density": {"bar": "met", "least_change_taken_as_resolved": "12%"}, "Young's modulus": {"bar": "missed, with an error in a change of 21% (23% among films), against a bar of 11% and 64% for predicting no change", "least_change_taken_as_resolved": "26%"}, "refractive index": {"bar": "missed, with an error in a change of 4.1% among films, against a bar of 3.5% and 19% for predicting no change", "least_change_taken_as_resolved": "7%"}, "dielectric constant κ": {"bar": "missed, with an error in a change of 37% (45% among films), against a bar of 15% and 90% for predicting no change", "least_change_taken_as_resolved": "57%"}, "mean bond length": {"bar": "missed, with an error in a change of 2.7% among films, against a bar of 2% and 22% for predicting no change", "least_change_taken_as_resolved": "4%"}, "mean coordination number": {"bar": "missed, with an error in a change of 13% (15% among films), against a bar of 10% and 69% for predicting no change", "least_change_taken_as_resolved": "17%"}}}, "atoms_in_the_cell": {"In": 34, "Mg": 2, "O": 61, "Si": 4}, "density_g_per_cm3": 6.298, "youngs_modulus_gpa": 95.453, "mean_coordination": 5.325, "mean_bond_length_angstrom": 2.109, "formation_energy_ev_per_atom": -1.952, "static_dielectric_constant": 13.173, "refractive_index": 2.094, "bulk_modulus_gpa": 106.054, "shear_modulus_gpa": 35.353, "electronic_dielectric_constant": 4.158, "hse06_gap_between_levels_at_gamma_ev": 2.468, "failures": [], "structure_from_the_learned_potential": {"cubic_cell_side_angstrom": 11.015, "positions_angstrom": {"In": [[8.565, 9.211, 8.762], [10.841, 0.709, 9.735], [8.154, 6.966, 0.062], [6.529, 2.768, 4.169], [3.536, 4.188, 4.331], [6.713, 9.963, 3.079], [6.106, 10.856, 6.175], [3.915, 9.035, 7.391], [9.259, 9.594, 1.173], [3.045, 11.013, 10.132], [6.141, 0.521, 10.708], [1.065, 3.211, 8.305], [9.577, 3.331, 5.658], [1.389, 2.67, 1.522], [6.164, 6.47, 3.766], [9.026, 5.059, 2.813], [3.064, 5.596, 10.847], [9.177, 8.168, 5.006], [7.579, 4.442, 9.196], [1.197, 1.177, 4.424], [4.623, 8.713, 1.266], [0.804, 9.408, 6.763], [1.412, 10.394, 1.939], [9.881, 6.185, 7.601], [4.301, 3.251, 8.82], [9.097, 0.305, 4.846], [0.705, 8.553, 9.68], [5.939, 3.81, 1.142], [8.989, 1.702, 1.787], [3.132, 7.818, 3.947], [10.713, 4.703, 0.008], [4.08, 1.047, 2.783], [0.772, 7.179, 1.694], [2.424, 6.299, 7.396]], "Mg": [[5.225, 7.781, 9.695], [6.865, 7.324, 7.3]], "O": [[2.497, 4.704, 8.841], [0.493, 2.774, 10.338], [5.203, 3.83, 5.517], [8.244, 6.866, 3.73], [9.641, 8.417, 10.426], [9.422, 0.399, 0.186], [6.07, 6.241, 5.842], [9.479, 5.485, 9.578], [7.122, 2.465, 8.957], [7.639, 9.734, 4.98], [5.248, 8.404, 3.359], [5.673, 4.497, 7.957], [1.851, 1.147, 8.665], [10.577, 1.572, 5.601], [1.294, 6.585, 3.59], [9.863, 6.28, 1.31], [2.284, 2.743, 3.571], [2.745, 1.057, 1.065], [1.798, 0.242, 6.214], [2.592, 8.198, 5.924], [2.958, 2.628, 7.061], [7.536, 10.991, 9.106], [7.569, 3.766, 5.776], [4.723, 9.657, 10.304], [4.857, 2.986, 2.822], [10.54, 9.995, 8.417], [1.144, 10.304, 10.836], [1.364, 6.903, 10.746], [4.379, 3.991, 10.805], [8.759, 7.982, 7.085], [4.633, 6.897, 0.301], [4.547, 1.381, 9.693], [5.743, 0.706, 4.294], [1.552, 4.705, 1.103], [10.711, 4.244, 7.184], [7.803, 5.498, 7.434], [6.989, 1.983, 0.958], [10.536, 9.727, 5.157], [10.632, 6.686, 5.605], [4.115, 5.991, 3.53], [8.542, 2.242, 3.88], [2.27, 9.544, 8.506], [7.763, 0.995, 6.696], [5.923, 9.06, 7.117], [2.624, 10.811, 3.626], [1.931, 5.186, 5.631], [0.214, 1.138, 2.469], [9.618, 1.754, 8.405], [7.217, 5.101, 0.086], [4.186, 0.217, 7.182], [6.957, 4.626, 2.909], [8.586, 10.834, 2.763], [10.905, 8.973, 2.215], [9.856, 3.558, 1.552], [10.633, 4.537, 4.193], [5.34, 10.73, 1.644], [7.367, 8.614, 1.274], [2.627, 8.507, 2.01], [0.659, 7.354, 7.914], [7.122, 7.687, 9.325], [4.078, 7.124, 8.28]], "Si": [[2.76, 1.013, 7.243], [8.071, 1.347, 8.287], [0.607, 5.717, 4.779], [6.379, 4.73, 6.46]]}}, "structure_relaxed_by_dft": {"cubic_cell_side_angstrom": 10.995, "positions_angstrom": {"In": [[8.551, 9.2, 8.737], [10.819, 0.719, 9.714], [8.147, 6.948, 0.06], [6.51, 2.761, 4.16], [3.514, 4.175, 4.336], [6.69, 9.955, 3.077], [6.1, 10.832, 6.161], [3.917, 9.022, 7.408], [9.238, 9.575, 1.171], [3.036, 10.987, 10.127], [6.136, 0.525, 10.692], [1.068, 3.21, 8.275], [9.557, 3.327, 5.667], [1.355, 2.665, 1.538], [6.153, 6.46, 3.745], [9.015, 5.039, 2.805], [3.06, 5.578, 10.816], [9.173, 8.166, 4.968], [7.555, 4.445, 9.178], [1.192, 1.147, 4.433], [4.625, 8.692, 1.259], [0.801, 9.369, 6.743], [1.402, 10.354, 1.942], [9.862, 6.187, 7.585], [4.302, 3.234, 8.795], [9.086, 0.317, 4.832], [0.7, 8.543, 9.666], [5.918, 3.809, 1.148], [8.975, 1.698, 1.784], [3.131, 7.82, 3.94], [10.702, 4.696, 10.989], [4.061, 1.045, 2.778], [0.782, 7.146, 1.688], [2.424, 6.286, 7.38]], "Mg": [[5.231, 7.741, 9.688], [6.865, 7.317, 7.269]], "O": [[2.5, 4.685, 8.822], [0.499, 2.773, 10.314], [5.186, 3.823, 5.515], [8.234, 6.842, 3.727], [9.623, 8.405, 10.406], [9.382, 0.399, 0.17], [6.053, 6.238, 5.821], [9.458, 5.485, 9.56], [7.075, 2.467, 8.934], [7.631, 9.721, 4.974], [5.232, 8.399, 3.362], [5.658, 4.507, 7.946], [1.857, 1.156, 8.652], [10.565, 1.576, 5.614], [1.306, 6.57, 3.583], [9.848, 6.26, 1.304], [2.264, 2.723, 3.577], [2.722, 1.056, 1.068], [1.797, 0.215, 6.213], [2.6, 8.18, 5.927], [2.943, 2.623, 7.012], [7.51, 10.976, 9.076], [7.552, 3.759, 5.762], [4.716, 9.624, 10.271], [4.831, 2.986, 2.819], [10.519, 9.995, 8.389], [1.121, 10.288, 10.824], [1.363, 6.88, 10.709], [4.386, 3.986, 10.77], [8.753, 7.983, 7.054], [4.635, 6.863, 0.317], [4.535, 1.374, 9.681], [5.723, 0.705, 4.285], [1.561, 4.701, 1.113], [10.695, 4.255, 7.172], [7.795, 5.491, 7.407], [6.979, 1.987, 0.963], [10.533, 9.728, 5.128], [10.627, 6.698, 5.593], [4.104, 5.98, 3.539], [8.529, 2.243, 3.869], [2.269, 9.535, 8.505], [7.753, 1.004, 6.674], [5.921, 9.042, 7.108], [2.622, 10.763, 3.629], [1.929, 5.169, 5.626], [0.198, 1.112, 2.484], [9.583, 1.79, 8.402], [7.214, 5.082, 0.099], [4.191, 0.223, 7.166], [6.947, 4.611, 2.903], [8.566, 10.811, 2.753], [10.872, 8.932, 2.221], [9.882, 3.538, 1.555], [10.606, 4.534, 4.197], [5.324, 10.718, 1.633], [7.331, 8.593, 1.266], [2.624, 8.483, 1.986], [0.662, 7.343, 7.903], [7.119, 7.657, 9.297], [4.07, 7.106, 8.282]], "Si": [[2.758, 1.009, 7.227], [8.041, 1.357, 8.267], [0.612, 5.709, 4.771], [6.364, 4.728, 6.444]]}}, "run_times": ["r²SCAN response to a field in our DFT code, 4 runs (100 to 101 atoms): 28 to 32 s each on one H100."]}